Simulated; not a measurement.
{"property": "core-level binding energies and their shifts (XPS)", "surface": "amorphous InGaZnO₄ with 6.9 OH per nm²", "species": "What this step leaves on the surface.", "step": "Co-reactant's ligand exchange, on amorphous InGaZnO₄ with 6.9 OH per nm²: first ZnEt₂ binds at O–H and loses Et as C₂H₆; and in this step H₂O replaces the grafted group's Et with OH, releasing C₂H₆", "equation": "O–ZnEt* + H₂O → O–Zn(OH)* + C₂H₆", "notation": "A star marks what is bound to the surface. The atoms before a grafted atom count the surface's hydrogens that its ligands have taken, and it may be bonded to more. Et is ethyl.", "molecules": ["ZnEt₂, diethylzinc (DEZ)", "H₂O, water", "C₂H₆, ethane"], "structure_from": "r²SCAN+rVV10 in our DFT code relaxed it, after a search with a learned potential. In that functional the step's energy is -0.99 eV, where a negative one is downhill. That doesn't show that the step occurs, and the product may have lower forms.", "series": ["Core levels after a step on several surfaces: first ZnEt₂ binds at X–H and loses Et as C₂H₆; and in this step H₂O replaces the grafted group's Et with OH, releasing C₂H₆, changing the surface", "Core levels after a step on amorphous InGaZnO₄ with 6.9 OH per nm²: first ZnL₂ binds at O–H and loses L as HL; and in this step H₂O replaces the grafted group's L with OH, releasing HL, changing the ligand L"], "slab": "The slab was cut from a glass that the learned potential PET-MAD-S 1.6 quenched from the melt, and that r²SCAN+rVV10 relaxed to zero stress. Its lower part is held, and carries three split water molecules. That potential placed the water, and annealed the slab, and r²SCAN+rVV10 then chose among several forms. Here its cell has 56 O, 13 Zn, 12 In, 12 Ga and 14 H in all, on 1.16 nm², which makes 0.86 of the added species per nm². This is one patch of 1.2 nm² of one glass, whose sites differ from each other and from other patches'. The clean face is metastable, as a rearranged form of a slab of 105 atoms lies about 0.4 eV lower in r²SCAN+rVV10.", "definition": "A binding energy is the energy that takes one electron out of that atom's core shell, with the other electrons relaxed and the nuclei held, as in the main line of an X-ray photoelectron spectrum (XPS). It counts from the clean face's vacuum level, with the substrate's own lines held where they are on the clean face, as spectra are aligned in practice. A measured spectrum counts from the sample's Fermi level, and so lies several eV lower, so it's the distances between the lines here, the substrate's included, that compare with one. A shift is this line less the other, so that a positive one is a higher binding energy. Its initial-state part is the change in the depth of the shell's Kohn–Sham level without a hole, and its final-state part is the rest, which is negative where the hole is better screened. Satellites, multiplets and vibrations are left out.", "method": "Plane-wave PAW DFT in VASP 6.6.1, in r²SCAN, HSE06 and PBEsol, all on that one structure, with a cutoff of 450 eV, real-space projectors, Gaussian smearing of 0.05 eV, the Γ point, and the Coulomb kernel cut off across the vacuum. The PAW files are O, Zn, In_d, Ga_d and H. Each energy is the difference of two self-consistent total energies, with and without the hole (ΔSCF). The hole is spherical and has no spin, and the rest of the core is frozen. The runs have no spin. The electron leaves the slab. Our own classical correction turns the thin slab, with a hole in every cell, into a thick solid with one hole. It treats the hole as a charge in a layered dielectric (after Komsa and Pasquarello, Phys. Rev. Lett. 110, 095505, 2013), whose permittivity is the slab's own answer to a field in r²SCAN. With a hole the bands' fillings are held, with few or no empty bands, so VASP's warnings of too few bands and of their order are expected. The energy is minimised until a step gains under 3 meV, or for at most 16 steps (twice, if those still gain over 30), in PBEsol from the ground state's orbitals, and then in each other functional from the last one's. That aims at the state which grows out of the ground state, though where the hole pulls an empty level down, electrons can drift into it. Charges are Bader's, from critic2, and count the hole's own. They're only a rough guide to a shift, since a hole makes its atom's basin swell, and the border between two atoms of one element moves easily. So a species' gain of Bader electrons overstates what the hole draws from the slab, most of all where its atom is bonded to the surface. A bond here is a distance within about 0.4 Å of the sum of two covalent radii.", "scale": "The calculation gives only differences, so each functional is made to match one measured line of each element, which no shift depends on: Zn 2p3/2 at 1021.8 eV from the Fermi level in zinc (as given by the X-Ray Data Booklet), with HSE06 made to match r²SCAN on ZnMe2 gas instead; O 1s at 539.9 eV in H2O gas (as given by Ozaki et al., 2016); Ga 2p3/2 at 1116.4 eV from the Fermi level in gallium (as given by the X-Ray Data Booklet), with HSE06 made to match r²SCAN on GaMe3 gas instead; In 3d5/2 at 443.9 eV from the Fermi level in indium (as given by the X-Ray Data Booklet), with HSE06 made to match r²SCAN on InMe3 gas instead. ", "known_errors": "Our lab check was on OH, water and small molecules on oxides, half of them on TiO₂. r²SCAN missed 14 measured shifts between two lines of one element in one sample by 0.30 eV on average, or 11% of their mean size (HSE06 by 0.31 eV and PBEsol by 0.29 eV), and by 1.1 at most, and had the right sign in 14 of the 14 of 0.2 eV or more. It missed 4 distances between lines of unlike elements by 0.34 eV on average, or 0.16% (HSE06 by 0.26 eV and PBEsol by 0.53 eV), and by 0.5 at most. That met our own marks. It had no case like this one, with such a species on this sort of substrate, so these values' errors may be larger. The scale of Zn, Ga and In is set in a metallic crystal, and carries over to other materials less well. On such scales r²SCAN's binding energies of gases were off from measurements by -0.1 to +0.1 eV for Sn, -1.2 to -0.3 eV for Ti, -1.1 to -0.3 eV for Cr, +0.3 to +0.4 eV for Fe and +0.2 to +0.9 eV for Co (at most 0.3%), and no other element was tested. A distance between such a line and another element's has that error too, and shifts between like compounds should be surer. On the molecules by which we chose the PAW files, r²SCAN's shifts differed on average from those of all-electron PySCF, whose whole core relaxes, by 0.14 eV for Zn (6%; 3 molecules; 0.29 eV in the final-state part alone), 0.03 eV for O (2%; 8 molecules; 0.05 eV in the final-state part alone), 0.04 eV for Ga (2%; 4 molecules; 0.29 eV in the final-state part alone) and 0.04 eV for In (2%; 3 molecules; 0.08 eV in the final-state part alone). In tests on a few insulators and semiconductors, a line moved by 0.03 eV on average and 0.16 at most with the holes twice as far apart, at the same coverage (21 holes, in PBEsol); by 0.03 eV on average and 0.10 at most with a thicker slab (9 holes, in PBEsol); by 0.01 eV on average and 0.08 at most with a finer k-mesh (15 holes, in PBEsol); by 0.03 eV on average and 0.13 at most with a cutoff of 600 eV and exact projectors (9 holes, in r²SCAN). Between our thin slabs of one compound, the distance of the substrate's own lines from each other varies by up to about 0.4 eV (0.7 in SrTiO₃). No shift of a surface species from a free molecule was checked against measurements, and such a one also has the error of the face's vacuum level. The lines are for this coverage, and include the field of the species in the other cells. In three PBEsol tests outside metals, a quarter of the coverage moved a line by 0.14 to 0.37 eV, or 14 to 27% of the species' change to the vacuum level. A line also depends on its structure: bonds 0.02 Å shorter moved one molecule's Hf 4f by 0.22 eV.", "not_calculated": "The lines of 2 further sorts of atom in or beside the species.", "substrate": {"about": "Its own lines are of a hole on one atom near the clean slab's middle, which is only 5 Å under its outermost atoms, moved by their initial-state shifts to the mean of that element's atoms there.", "binding_energy_eV": {"In 3d5/2": {"r²SCAN": 448.97, "HSE06": 449.05, "PBEsol": 448.82}, "Ga 2p3/2": {"r²SCAN": 1121.72, "HSE06": 1121.84, "PBEsol": 1121.49}, "Zn 2p3/2": {"r²SCAN": 1025.85, "HSE06": 1025.97, "PBEsol": 1025.75}, "O 1s": {"r²SCAN": 534.55, "HSE06": 534.54, "PBEsol": 534.64}}, "standard_deviation_of_those_atoms'_levels_in_r²SCAN_eV": {"In": 0.35, "Ga": 0.36, "Zn": 0.21, "O": 0.43}, "electronic_permittivity_in_the_slab's_middle_in_r²SCAN": 4.0, "change_of_the_vacuum_level_from_the_clean_face's_in_r²SCAN_eV": -0.01}, "lines": [{"line": "Zn 2p3/2", "atom": "Zn1", "which_is": "Zn in HOZn, bonded to O, and to 3 O of the surface", "atoms_like_it_with_itself": 1, "bond_lengths_ang": {"O": [1.91], "surface O": [1.89, 2.03, 2.13]}, "height_over_the_clean_face's_outermost_heavy_atom_ang": -0.3, "binding_energy_eV": {"r²SCAN": 1026.83, "HSE06": 1026.98, "PBEsol": 1026.7}, "shifts": [{"from": "the substrate's own line", "eV": {"r²SCAN": 0.98, "HSE06": 1.0, "PBEsol": 0.96}, "initial-state_part_in_r²SCAN_eV": 0.63, "final-state_part_in_r²SCAN_eV": 0.35}, {"from": "free ZnEt2's Zn bonded to 2 C", "eV": {"r²SCAN": -1.59, "HSE06": -1.43, "PBEsol": -1.66}, "initial-state_part_in_r²SCAN_eV": -1.0, "final-state_part_in_r²SCAN_eV": -0.59}], "in_r²SCAN": {"bader_charge_without_and_with_the_hole_e": [1.29, 1.89], "species'_gain_of_bader_electrons_with_the_hole": 0.34, "correction_for_the_hole's_images_already_included_eV": 2.72}}, {"line": "O 1s", "atom": "O2", "which_is": "O in HOZn, bonded to H and Zn, and to Zn of the surface", "atoms_like_it_with_itself": 1, "bond_lengths_ang": {"H": [0.96], "Zn": [1.91], "surface Zn": [2.02]}, "height_over_the_clean_face's_outermost_heavy_atom_ang": 0.5, "binding_energy_eV": {"r²SCAN": 536.72, "HSE06": 536.7, "PBEsol": 536.73}, "shifts": [{"from": "the substrate's own line", "eV": {"r²SCAN": 2.17, "HSE06": 2.17, "PBEsol": 2.09}, "initial-state_part_in_r²SCAN_eV": 0.67, "final-state_part_in_r²SCAN_eV": 1.5}, {"from": "free H2O's O bonded to 2 H", "eV": {"r²SCAN": -3.18, "HSE06": -3.2, "PBEsol": -3.17}, "initial-state_part_in_r²SCAN_eV": -0.17, "final-state_part_in_r²SCAN_eV": -3.01}], "in_r²SCAN": {"bader_charge_without_and_with_the_hole_e": [-1.26, -0.78], "species'_gain_of_bader_electrons_with_the_hole": 0.29, "correction_for_the_hole's_images_already_included_eV": 2.86}}, {"line": "Zn 2p3/2", "atom": "Zn3", "which_is": "surface Zn bonded to 3 O, and to O of the species", "atoms_like_it_with_itself": 1, "bond_lengths_ang": {"O": [1.93, 1.94, 1.98], "species O": [2.02]}, "height_over_the_clean_face's_outermost_heavy_atom_ang": -1.1, "binding_energy_eV": {"r²SCAN": 1026.21, "HSE06": 1026.35, "PBEsol": 1026.11}, "shifts": [{"from": "the substrate's own line", "eV": {"r²SCAN": 0.36, "HSE06": 0.38, "PBEsol": 0.36}, "initial-state_part_in_r²SCAN_eV": -0.09, "final-state_part_in_r²SCAN_eV": 0.45}], "in_r²SCAN": {"bader_charge_without_and_with_the_hole_e": [1.33, 1.93], "correction_for_the_hole's_images_already_included_eV": 2.67}}, {"line": "O 1s", "atom": "O4", "which_is": "surface O bonded to Ga, Zn and In, and to Zn of the species", "atoms_like_it_with_itself": 1, "bond_lengths_ang": {"Ga": [1.91], "Zn": [1.98], "In": [2.24], "species Zn": [2.13]}, "height_over_the_clean_face's_outermost_heavy_atom_ang": -2.1, "binding_energy_eV": {"r²SCAN": 535.03, "HSE06": 535.02, "PBEsol": 535.14}, "shifts": [{"from": "the substrate's own line", "eV": {"r²SCAN": 0.48, "HSE06": 0.48, "PBEsol": 0.5}, "initial-state_part_in_r²SCAN_eV": 0.29, "final-state_part_in_r²SCAN_eV": 0.19}], "in_r²SCAN": {"bader_charge_without_and_with_the_hole_e": [-1.3, -0.81], "correction_for_the_hole's_images_already_included_eV": 2.56}}, {"line": "Ga 2p3/2", "atom": "Ga5", "which_is": "surface Ga bonded to 4 O", "atoms_like_it_with_itself": 1, "bond_lengths_ang": {"O": [1.81, 1.87, 1.87, 1.89]}, "height_over_the_clean_face's_outermost_heavy_atom_ang": -1.6, "binding_energy_eV": {"r²SCAN": 1122.23, "HSE06": 1122.39, "PBEsol": 1122.03}, "shifts": [{"from": "the substrate's own line", "eV": {"r²SCAN": 0.52, "HSE06": 0.55, "PBEsol": 0.54}, "initial-state_part_in_r²SCAN_eV": 0.25, "final-state_part_in_r²SCAN_eV": 0.27}], "in_r²SCAN": {"bader_charge_without_and_with_the_hole_e": [1.86, 2.23], "correction_for_the_hole's_images_already_included_eV": 2.59}}, {"line": "O 1s", "atom": "O6", "which_is": "surface O bonded to 2 Ga, and to Zn of the species", "atoms_like_it_with_itself": 1, "bond_lengths_ang": {"Ga": [1.81, 1.82], "species Zn": [2.03]}, "height_over_the_clean_face's_outermost_heavy_atom_ang": -1.2, "binding_energy_eV": {"r²SCAN": 535.74, "HSE06": 535.76, "PBEsol": 535.8}, "shifts": [{"from": "the substrate's own line", "eV": {"r²SCAN": 1.19, "HSE06": 1.23, "PBEsol": 1.15}, "initial-state_part_in_r²SCAN_eV": 0.62, "final-state_part_in_r²SCAN_eV": 0.57}], "in_r²SCAN": {"bader_charge_without_and_with_the_hole_e": [-1.3, -0.78], "correction_for_the_hole's_images_already_included_eV": 2.64}}], "agreement_of_the_functionals": {"shifts_whose_sign_they_agree_on": 8, "shifts_whose_sign_they_disagree_on": 0, "their_mean_span": "0.06 eV, or 5% of the shifts' mean size"}, "clean_face's_top_atoms'_binding_energies_in_r²SCAN_eV": ["O bonded to H, Ga and In, 2.7 Å deep: 535.99", "O bonded to H, Ga and In, 0.3 Å deep: 537.20", "Ga bonded to 4 O, 2.0 Å deep: 1121.90", "Ga bonded to 4 O, 2.5 Å deep: 1122.23", "Zn bonded to 4 O, 1.8 Å deep: 1026.25", "O bonded to H and Ga, 0.0 Å deep: 536.09", "O bonded to H and Ga, 0.4 Å deep: 536.46", "O bonded to H and 2 Zn, 1.8 Å deep: 536.45", "O bonded to H, In and Zn, 0.5 Å deep: 535.83", "Ga bonded to 5 O, 1.8 Å deep: 1122.26"], "structure": {"about": "In Å, with z along the outward normal. The atoms with lines are numbered, and the rest of the species and the slab's nearest atoms follow.", "cell_ang": [[10.829, 0.0, 0.0], [0.318, 10.751, 0.0], [0.0, 0.0, 23.0]], "atoms": ["Zn1 0.00 0.00 0.00", "O2 -1.11 -1.32 0.82", "Zn3 -1.13 -2.58 -0.76", "O4 -0.23 -1.13 -1.78", "Ga5 1.84 2.10 -1.30", "O6 -1.27 1.30 -0.91", "H -1.96 -0.98 1.10", "O 0.65 3.35 -0.76", "Ga -1.22 3.10 -0.72", "Ga -1.54 0.15 -2.30", "O 2.11 0.98 -2.79", "O 3.51 2.86 -1.66", "O 1.76 0.69 -0.04", "O -0.48 -4.23 0.01", "O -2.48 -3.24 -1.99", "In 0.95 -1.06 -3.68", "H -0.85 -4.48 0.86", "H 3.70 3.80 -1.43", "O -0.77 0.23 -3.96", "H 4.53 1.31 -1.04", "O -3.26 -0.41 -2.27", "In 2.91 -0.70 -1.08", "O -2.06 3.67 0.79", "H -2.19 2.97 1.44", "O 2.61 -1.90 -2.69", "In 3.49 2.20 -3.95", "Ga -3.12 -4.91 -1.57", "Zn 0.08 -5.55 -1.26", "O -1.52 4.50 -1.91", "O 0.20 -2.84 -4.70", "O 4.77 0.36 -1.03"]}, "run_times": ["the ground state of a slab in VASP, in PBEsol and then r²SCAN and then HSE06, with its answer to a field (107 atoms): 1,397 s on 16 vCPUs (AMD EPYC).", "a core hole of a slab in VASP, in PBEsol and then r²SCAN and then HSE06, 6 runs (107 atoms): 584 to 1,218 s each on 16 vCPUs (AMD EPYC, Intel Xeon)."]}